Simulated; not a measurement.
{"formula": "ScPdAl4", "space_group": "Cmcm", "property": "relaxed structure and formation energy", "method": {"name": "r²SCAN", "program": "dft", "known_error": "On alloys and other crystals with few anions or none in our tests, it missed measured formation enthalpies by 0.05 eV per atom and volumes by 1.5% on average. Its competing phases and elements may have used any of our builds. Put on one zero, their energies agreed within 0.13 meV per atom in nine of ten, but about one magnetic run in fifty ended in another state."}, "notes": ["A learned potential took the relaxation's first steps, and DFT finished it. No distortion of lower symmetry was looked for, except any that an order of spins or orbitals brings, so the crystal may be unstable against one.", "The hull is built from a list of measured and predicted phases of these elements, in the same method. Most of those were relaxed by a learned potential and then loosely by DFT, which in a few left the potential's cell as it was.", "In our tests the cohesive energies of 22 transition metals missed by 0.4 eV per atom on average, and a compound carries its elements' errors in proportion.", "The states at the Fermi level are averaged over about 0.1 eV.", "A label such as Al1 counts that element's sites, in the structure's order.", "The formation energy is relative to hcp Sc (ferromagnetic in r²SCAN, unlike the real metal; the moments lower that metal by about 40 meV per Sc atom), fcc Pd (ferromagnetic in r²SCAN, unlike the real metal; the moments lower that metal by about 10 meV per Pd atom) and fcc Al.", "Our list of phases has no other structure of this formula, so none was compared."], "values": {"formation_energy_eV_per_atom": -0.569, "energy_above_hull_meV_per_atom": 80, "cohesive_energy_eV_per_atom": 4.32, "band_gap_eV": 0.0, "states_at_fermi_level_per_eV_per_atom": 0.28, "unenhanced_sommerfeld_coefficient_mJ_per_K2_per_mol_of_atoms": 0.67, "density_g_per_cm3": 4.17, "volume_Å3_per_atom": 17.22, "magnetic_order": "none", "dimensions_of_bonding": 3, "is_polar": false, "nearest_neighbours_Å": {"Pd–Al": 2.44, "Al–Al": 2.67, "Sc–Al": 2.85}, "neighbours": {"Sc": "13 Al at 2.85 to 3.43 Å and 2 Pd at 3.08 Å", "Pd": "7 Al (1 at 2.44, 2 at 2.46 and 4 at 2.55 Å) and 2 Sc at 3.08 Å", "Al1": "6 Al (2 at 2.74 and 4 at 2.83 Å) and 4 Sc at 3.20 Å", "Al2": "1 Pd at 2.44 Å, 8 Al (4 at 2.83 and 4 at 2.96 Å) and 3 Sc (1 at 2.85 and 2 at 3.43 Å)", "Al3": "3 Pd (1 at 2.46 and 2 at 2.55 Å), 6 Al at 2.67 to 3.05 Å and 3 Sc (2 at 2.99 and 1 at 3.34 Å)"}, "shortest_distances_of_other_pairs_Å": {"Pd–Pd": 3.97}, "lowest_mixture_of_other_formulas": [{"formula": "Sc4Pd9Al24", "space_group": "P-1", "share_of_atoms": 0.587, "formation_energy_eV_per_atom": -0.713, "structure_is_by_analogy": true}, {"formula": "ScAl3", "space_group": "Pm-3m", "share_of_atoms": 0.318, "formation_energy_eV_per_atom": -0.481, "structure_is_from": "the Materials Project"}, {"formula": "ScPdAl2", "space_group": "Cmcm", "share_of_atoms": 0.095, "formation_energy_eV_per_atom": -0.809, "structure_is_by_analogy": true}], "energy_above_that_mixture_meV_per_atom": 80}, "structure": {"cell": {"a": 4.07, "b": 15.202, "c": 6.681}, "sites": [["Sc", "4c", 0, 0.3803, 0.25], ["Pd", "4c", 0, 0.7279, 0.25], ["Al", "4a", 0, 0, 0], ["Al", "4c", 0, 0.5675, 0.25], ["Al", "8f", 0, 0.1787, 0.0502]], "relaxed_in": "r²SCAN", "before_relaxation": {"source": "a calculated one from the Alexandria database", "space_group": "Cmcm", "cell": {"a": 4.122, "b": 15.293, "c": 6.667}, "sites": [["Sc", "4c", 0, 0.3796, 0.25], ["Pd", "4c", 0, 0.7263, 0.25], ["Al", "4a", 0, 0, 0], ["Al", "4c", 0, 0.5658, 0.25], ["Al", "8f", 0, 0.1781, 0.0492]]}}, "notes_on_the_results": {"notes": ["No lower state came from starting with parallel or opposed spins."]}, "run_times": {"relaxation_and_ground_state": ["The learned potential PET-MAD, first guess at the structure, which DFT may not use (12 atoms): 8 s on 4 vCPUs (AMD EPYC).", "r²SCAN single point, 8 runs (12 atoms): from 12 s (162 k-points, light settings) to 33 s (162 k-points, spin-polarised, light settings) on 4 vCPUs (Intel Xeon), summing to 2.7 min.", "r²SCAN single point, 5 runs: from 5 s (12 atoms, 480 k-points) to 29 s (24 atoms, 100 k-points, spin-polarised, light settings) on 16 vCPUs, summing to 81 s.", "r²SCAN relaxation, 2 runs (12 atoms, 5 steps): 10 s (200 k-points) and 40 s (480 k-points) on 16 vCPUs (Intel Xeon).", "r²SCAN single point with band energies (12 atoms, 240 k-points, bands at 217 k-points): 5 s on 16 vCPUs (AMD EPYC).", "Together these used 48 vCPU-minutes."]}}